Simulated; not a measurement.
{"fragment": "SiHI2", "formula": "SiHI2", "covered_by": "I*, 8 in the cell, or 5.2 a nm²", "face": "NbSi₂(10-12)", "about": "Part of a network of reactions for the thermal atomic layer deposition of NbSi2 on itself. The slab was cut from the crystal at rev-vdW-DF2's lattice (a = 4.810, c = 6.607 Å), and is 7.6 Å thick, with its lowest 52% of atoms held and Si outermost. In rev-vdW-DF2 it had the lowest surface energy, by only 1 to 3%, of 24 endings of 6 low-index faces that aren't polar, each in its smallest cell, at chemical potentials midway between those of the film's equilibria with its two neighbouring solids. In rev-vdW-DF2's tests of this slab with Cl, CO and an adatom, a finer k-mesh than the energies' moved an energy of adsorption by up to 0.006 eV (0.5%), a wider cell (where the site was the same) by 0.01 eV (1.0%), and more held layers by 0.03 eV (2.5%), where the percentages are of those energies' mean size.", "method": "Plane-wave PAW DFT in our DFT code. rev-vdW-DF2 made the structures and vibrations, from starts that learned potentials proposed, and r²SCAN+rVV10, optB88-vdW and RPBE are single points on those structures. optB88-vdW is close kin to rev-vdW-DF2, so their agreement shows little. RPBE has no dispersion, so it binds large fragments too weakly, to the slab and to each other. A star marks what is adsorbed. Energies are electronic, with no zero-point energy unless they say so. PET-MAD ran with D3 dispersion. The slab is Nb27Si60, with its lowest 45 atoms held, in a cell of 1.53 nm² by 25 Å, with a dipole correction. Its k-mesh is 2×2 shifted for structures and 3×3 shifted for energies, which are extrapolated from a Gaussian smearing of 0.2 eV. Each energy had a search for lower electronic states. rev-vdW-DF2's also tested for a magnet, and the other methods have spin only where it found one. In a bond or a structure the slab's atoms are marked (s) and the layer's (l), and z is from the slab's highest atom under the layer alone. Atoms count as bonded within 1.22 times the sum of their covalent radii plus 0.1 Å, and hollows of different stacking aren't told apart. Wavenumbers are with the slab held still, so by the reduced mass the stretch of a bond to one of its atoms is too low, by up to about half where that atom is much the lighter. The layer is held still too, so the stretch of a heavy atom's bond to one of its light atoms can be several times too low. The layer's copies are spectators, and whatever the equation names is added to them. Every structure has that same count, which stay whole on the slab but are arranged anew, and its energy is taken against the layer alone, as its own search arranged it, which needn't be the lowest way. What is added can squeeze the spectators into the rest of a small cell, which can cost more than on a wide face at this coverage. Only a metal atom that is added, bare or in a complex, may bond to spectators, and not if one of its ligands is their like. Any other bond to one counts as another species, and so as another step. Whether such a layer would form, or last at a process's temperature, isn't tested here.", "the_layer_alone_in_rev-vdW-DF2": {"copies_by_their_bonds": {"I to 1 Nb and 1 Si": 6, "I to 1 Si": 2}}, "known_errors": ["Against 9 binding energies of H, O and small molecules on Ru, Rh and Ir, derived from measurements, the mean absolute error was 0.33 eV (29% of the mean size) in rev-vdW-DF2, 0.49 (43%) in r²SCAN+rVV10, 0.33 (29%) in optB88-vdW and 0.29 (25%) in RPBE. In rev-vdW-DF2, all of them were too strong. RPBE's error is mostly that of NH₃ and two alkanes, which it binds too weakly or not at all. In rev-vdW-DF2, 7 differences between them of over 0.2 eV (0.61 on average) were 25% off, and 100% had the right sign. So rev-vdW-DF2 missed our pass mark (0.2 eV and 25%, with differences under 50% off and 85% right in sign). Trends between faces are barely tested. No measured case had a halogen, a precursor or a large ligand, or was on Mo or a compound.", "That check is of clean faces. Among spectators only two values were checked, water's binding among O on Ru and CO's barrier to burning among O on Rh (with 0.44 of a layer, against the measured 0.5), and the mean absolute error was 0.18 eV (20% of the mean size) in rev-vdW-DF2, 0.33 (37%) in r²SCAN+rVV10, 0.18 (21%) in optB88-vdW and 0.27 (30%) in RPBE. These are too few for a pass.", "A lower arrangement may exist. A fragment that is no step's reactant has seldom had such a start.", "Of 161 random states and tops on covered faces, a search twice as long from another seed found one lower by over 0.1 eV for 29 (18%), by 1.12 eV at most, and only a higher one for 25. It found one for 1 of the 2 that had none.", "In 14 random cases with no spin in the narrower cells, VASP's r²SCAN+rVV10 gave the saddles' heights over their two ends within 0.008 eV of this program's on average (1.0% of their mean size), and 0.04 eV at worst."], "search": "The learned potential PET-MAD relaxed 118 starts, and then 64 changes to the lowest. Some were set aside, as it bonded to a spectator (26 starts); it broke up (17 starts); a spectator rose out of contact with the slab (2 starts); one of the slab's atoms left its site (1 start). Another learned potential relaxed the lowest again. DFT relaxed 5 of the proposed structures.", "reaction": "2 HI(g) + SiH4(g) → SiHI2* + 2.5 H2(g)", "its_energy_eV": {"covered": {"rev-vdW-DF2": -1.97, "r²SCAN+rVV10": -2.0, "optB88-vdW": -2.08, "RPBE": -0.55, "range": "1.53 eV, 93% of their mean size (0.11 eV without RPBE)", "signs": "agree"}, "clean": {"rev-vdW-DF2": -2.64, "r²SCAN+rVV10": -2.62, "optB88-vdW": -2.62, "RPBE": -1.5}}, "rise_from_the_clean_face_eV": {"rev-vdW-DF2": 0.67, "r²SCAN+rVV10": 0.62, "optB88-vdW": 0.54, "RPBE": 0.95, "range": "0.41 eV, 59% of their mean size (0.13 eV without RPBE)", "signs": "agree"}, "in_rev-vdW-DF2": {"bonded": "Si to 1 Si", "bonded_on_the_clean_face": "Si to 1 Nb; I to 1 Nb and 1 Si", "bonds_to_the_slab_Å": {"Si2–Si(s)": [2.4]}, "own_bonds_Å": {"I1–Si2": 2.48, "Si2–H3": 1.49, "Si2–I4": 2.49}, "bader_charge_e": -0.17, "bader_charges_e": {"I1": -0.46, "Si2": 1.38, "H3": -0.62, "I4": -0.47}, "work_function_eV": {"the_layer_alone": 4.75, "with_it": 4.91}, "wavenumbers_cm-1": "29 38 41 53 56 101 228 339 348 613 662 2139", "to_the_nearest_spectators_Å": ["H3–I(l) 2.91", "I1–I(l) 3.57", "I4–I(l) 3.84"], "structure_Å": "I1 0.00 0.00 2.95; Si2 1.54 1.85 2.37; H3 2.91 1.38 2.76; I4 1.09 3.66 4.02; Si(s) 1.19 2.29 0.04; I(l) 5.39 0.77 1.37; I(l) -2.25 -2.70 2.32; I(l) -2.03 3.35 1.81"}, "doubts": ["Some of these results are doubtful; see the notes after them."], "notes_on_the_results": {"doubts": ["SiHI2*, with the layer, moves an atom of the slab by about 0.86 Å, so it doesn't simply lie on the face as that was cut.", "In rev-vdW-DF2 2 of 5 starts of SiHI2* on the clean face didn't stay as they were. The lowest of those became SiHI* + I*, 0.64 eV below the given state, which may be short-lived."]}, "run_times": ["a search for a fragment's layers with the learned potential PET-MAD (103 atoms): 1,825 s on 16 vCPUs (AMD EPYC).", "anneals by molecular dynamics, and relaxations with a learned potential, and not DFT (95 atoms): 102 s on one shared H100.", "relaxations with a learned potential, and not DFT, 2 runs (95 to 99 atoms): 1 s each on one shared H100.", "rev-vdW-DF2 relaxation of a slab in our DFT code, 10 runs (95 to 99 atoms): 78 to 327 s each on 16 vCPUs (AMD EPYC, Intel Xeon).", "rev-vdW-DF2 single point on a slab in our DFT code, with a search for lower electronic states, 4 runs (95 to 99 atoms): 25 to 682 s each on 16 vCPUs (AMD EPYC, Intel Xeon).", "a search for a fragment's poses with the learned potential PET-MAD (91 atoms): 613 s on 16 vCPUs (AMD EPYC).", "a search for a fragment's poses among spectators with the learned potential PET-MAD (99 atoms): 389 s on 16 vCPUs (Intel Xeon).", "r²SCAN+rVV10 single point on a slab in our DFT code, with a search for lower electronic states, 2 runs (95 to 99 atoms): 170 to 229 s each on 16 vCPUs (AMD EPYC, Intel Xeon).", "optB88-vdW single point on a slab in our DFT code, with a search for lower electronic states, 2 runs (95 to 99 atoms): 76 to 111 s each on 16 vCPUs (AMD EPYC, Intel Xeon).", "RPBE single point on a slab in our DFT code, with a search for lower electronic states, 2 runs (95 to 99 atoms): 53 to 61 s each on 16 vCPUs (AMD EPYC, Intel Xeon).", "rev-vdW-DF2 force constants of an adsorbate by finite differences in our DFT code (99 atoms): 443 s on 16 vCPUs (Intel Xeon)."]}